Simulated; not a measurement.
{"formula": "HfFe", "space_group": "Pm-3m", "property": "relaxed structure and formation energy", "method": {"name": "r²SCAN", "program": "our DFT code", "known_error": "On magnetic metals in our tests, it missed measured formation enthalpies by 0.08 eV per atom and volumes by 2% on average. Its competing phases and elements may have used any of our builds. Put on one zero, their energies agreed within 0.13 meV per atom in nine of ten, but about one magnetic run in fifty ended in another state."}, "notes": ["A learned potential took the relaxation's first steps, and DFT finished it. No distortion of lower symmetry was looked for, except any that an order of spins or orbitals brings, so the crystal may be unstable against one.", "The values with spin–orbit coupling rest on a further run, with no atom moved and the spins started along c. All the others leave it out. In our tests on six compounds, our DFT code and VASP differed by 0.01 eV per atom on average in the coupling's effect on the formation energy.", "The hull is built from a list of measured and predicted phases of these elements, in the same method. Most of those were relaxed by a learned potential and then loosely by DFT, which in a few left the potential's cell as it was.", "In our tests the cohesive energies of 22 transition metals missed by 0.4 eV per atom on average, and a compound carries its elements' errors in proportion.", "The states at the Fermi level are averaged over about 0.1 eV.", "r²SCAN puts the magnetic metals Cr, Fe and Co too low in energy beside many of their compounds, so one that has been made can seem unstable, most of all where that element is among its competing phases. In our tests, the formation energies of CoSb, Co₂P, Zr₂Co, HfCo₂, FeGe, FeSi and Cr₃Si lay about 0.1 to 0.2 eV per atom above measured ones, but those of Pt's alloys with Cr or Fe (CrPt₃, FePt, FePt₃ and Fe₃Pt) lay about as far below."], "caution": "Some of these results are doubtful; see the notes after them.", "structure": {"cell": {"a": 3.133}, "sites": [["Hf", "1a", 0, 0, 0], ["Fe", "1b", 0.5, 0.5, 0.5]], "relaxed_in": "r²SCAN", "before_relaxation": {"source": "a calculated one, made by putting other elements into a structure from the Materials Project or the Crystallography Open Database and relaxing it with the learned potential PET-OMat", "space_group": "Pm-3m", "cell": {"a": 3.132}, "sites": [["Hf", "1a", 0, 0, 0], ["Fe", "1b", 0.5, 0.5, 0.5]]}}, "values": {"formation_energy_eV_per_atom": -0.13, "energy_above_hull_meV_per_atom": 61, "cohesive_energy_eV_per_atom": 5.64, "band_gap_eV": 0.0, "states_at_fermi_level_per_eV_per_atom": 0.34, "unenhanced_sommerfeld_coefficient_mJ_per_K2_per_mol_of_atoms": 0.8, "density_g_per_cm3": 12.66, "volume_Å3_per_atom": 15.37, "magnetic_order": "antiferromagnetic", "kind_of_order_is_decided_in_this_method": true, "net_moment_μB_per_formula_unit": 0.0, "formation_energy_with_spin_orbit_eV_per_atom": -0.144, "band_gap_with_spin_orbit_eV": 0.0, "states_at_fermi_level_with_spin_orbit_per_eV_per_atom": 0.34, "dimensions_of_bonding": 3, "is_polar": false, "nearest_neighbours_Å": {"Hf–Fe": 2.71}, "neighbours": {"Hf": "8 Fe at 2.71 Å and 6 Hf at 3.13 Å", "Fe": "8 Hf at 2.71 Å and 6 Fe at 3.13 Å"}, "lowest_mixture_of_other_formulas": [{"formula": "HfFe2", "space_group": "Fd-3m", "share_of_atoms": 0.75, "formation_energy_eV_per_atom": -0.256, "structure_is_from": "the Materials Project"}, {"formula": "Hf", "share_of_atoms": 0.25}], "energy_above_that_mixture_meV_per_atom": 61}, "notes_on_the_results": {"notes": ["The formation energy is relative to hcp Hf and ferromagnetic bcc Fe.", "Learned potentials relaxed some other structures of this formula and put them higher, and DFT didn't calculate them, so one may still be lower. The nearest are in space groups Fd-3m and Cmcm, and are estimated to lie about 35 and 150 meV per atom higher.", "The relaxed crystal is itself among the listed phases, one built by analogy with a form of HfCo.", "DFT often gives a metal weak moments that the real one lacks, so this one's may not be real.", "In its magnetic order, a distortion strains the crystal by up to 0.6%, which is averaged out in the structure that is given."]}, "run_times": {"relaxation_and_ground_state": ["Our DFT code, r²SCAN single point, 13 runs: from 3 s (2 atoms, 250 k-points, spin-polarised) to 30 s (4 atoms, 1,728 k-points, spin-polarised, light settings) on 4 vCPUs, summing to 2.5 min.", "Our DFT code, r²SCAN relaxation, 10 runs: from 8 s (2 atoms, 2,916 k-points, spin-polarised, 4 steps) to 83 s (4 atoms, 3,456 k-points, spin-polarised, 5 steps) on 4 vCPUs, summing to 4.6 min.", "Our DFT code, r²SCAN relaxation (2 atoms, 2,916 k-points, spin-polarised, 8 steps): 6 s on 16 vCPUs (AMD EPYC).", "Our DFT code, r²SCAN single point (2 atoms, 2,000 k-points, spin-polarised, light settings): 15 s on 4 vCPUs (Intel Xeon Platinum 8488C).", "Our DFT code, r²SCAN relaxation, with its SCF unconverged (4 atoms, 512 k-points, spin-polarised, 1 step): 33 s on 4 vCPUs (AMD EPYC 9R45).", "Our DFT code, r²SCAN relaxation, with its SCF unconverged (4 atoms, 512 k-points, spin-polarised, 1 step): 10 s on one H100 GPU.", "Our DFT code, r²SCAN relaxation, 2 runs (4 atoms, 512 k-points, spin-polarised, 8 steps): 83 s to 2.0 min each on 16 vCPUs.", "Our DFT code, r²SCAN single point with band energies (4 atoms, 3,388 k-points, bands at 306 k-points, spin-polarised): 44 s on 4 vCPUs (Intel Xeon 6975P-C).", "Our DFT code, r²SCAN single point with density of states (4 atoms, 2,250 k-points, spin-polarised): 9 s on 16 vCPUs (Intel Xeon).", "Our DFT code, r²SCAN+SOC single point with density of states (4 atoms, 2,250 k-points): 4.3 min on 4 vCPUs (AMD EPYC 9R45).", "Together these used 1.8 vCPU-hours and 10 s of an H100."]}}